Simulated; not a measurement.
{"formula": "Ti6BeSb2", "space_group": "P-62m", "property": "relaxed structure and formation energy", "method": {"name": "r²SCAN", "program": "dft", "known_error": "On compounds other than oxides and halides in our tests, it missed measured formation enthalpies by 0.06 eV per atom and volumes by 1.6% on average. Its competing phases and elements may have used any of our builds. Put on one zero, their energies agreed within 0.13 meV per atom in nine of ten, but about one magnetic run in fifty ended in another state."}, "notes": ["A learned potential took the relaxation's first steps, and DFT finished it. No distortion of lower symmetry was looked for, except any that an order of spins or orbitals brings, so the crystal may be unstable against one.", "The values with spin–orbit coupling rest on a further run, with no atom moved. All the others leave it out.", "The hull is built from a list of measured and predicted phases of these elements, in the same method. Most of those were relaxed by a learned potential and then loosely by DFT, which in a few left the potential's cell as it was.", "In our tests the cohesive energies of 22 transition metals missed by 0.4 eV per atom on average, and a compound carries its elements' errors in proportion.", "The states at the Fermi level are averaged over about 0.1 eV.", "A label such as Ti1 counts that element's sites, in the structure's order.", "The formation energy is relative to ω-Ti (lower in r²SCAN than its usual form), hcp Be and rhombohedral Sb.", "Our list of phases has no other structure of this formula, so none was compared."], "values": {"formation_energy_eV_per_atom": -0.453, "energy_above_hull_meV_per_atom": 0, "cohesive_energy_eV_per_atom": 4.56, "band_gap_eV": 0.0, "states_at_fermi_level_per_eV_per_atom": 0.59, "unenhanced_sommerfeld_coefficient_mJ_per_K2_per_mol_of_atoms": 1.38, "density_g_per_cm3": 5.77, "volume_Å3_per_atom": 17.27, "magnetic_order": "none", "formation_energy_with_spin_orbit_eV_per_atom": -0.453, "band_gap_with_spin_orbit_eV": 0.0, "states_at_fermi_level_with_spin_orbit_per_eV_per_atom": 0.59, "dimensions_of_bonding": 3, "is_polar": false, "nearest_neighbours_Å": {"Ti–Be": 2.41, "Ti–Sb": 2.81}, "neighbours": {"Ti1": "1 Be at 2.74 Å, 4 Sb at 2.83 Å and 6 Ti (4 at 2.98 and 2 at 3.26 Å)", "Ti2": "2 Be at 2.41 Å (95° apart), 2 Sb at 2.81 Å and 8 Ti (2 at 2.81, 4 at 2.98 and 2 at 3.26 Å)", "Be": "9 Ti (6 at 2.41 and 3 at 2.74 Å) [tricapped trigonal prism]", "Sb": "9 Ti (3 at 2.81 and 6 at 2.83 Å)"}, "shortest_distances_of_other_pairs_Å": {"Be–Be": 3.57, "Sb–Sb": 3.57}, "lowest_mixture_of_other_formulas": [{"formula": "Ti3Sb", "space_group": "Pm-3n", "share_of_atoms": 0.687, "formation_energy_eV_per_atom": -0.444, "structure_is_from": "the Materials Project"}, {"formula": "Ti10BeSb5", "space_group": "I422", "share_of_atoms": 0.162, "formation_energy_eV_per_atom": -0.557, "structure_is_by_analogy": true}, {"formula": "TiBe2", "space_group": "Fd-3m", "share_of_atoms": 0.151, "formation_energy_eV_per_atom": -0.251, "structure_is_from": "the Materials Project"}], "energy_above_that_mixture_meV_per_atom": -21}, "structure": {"cell": {"a": 7.092, "c": 3.569}, "sites": [["Ti", "3f", 0.3863, 0, 0], ["Ti", "3g", 0.771, 0, 0.5], ["Be", "1a", 0, 0, 0], ["Sb", "2d", "1/3", "2/3", 0.5]], "relaxed_in": "r²SCAN", "before_relaxation": {"source": "a calculated one from the Open Quantum Materials Database", "space_group": "P-62m", "cell": {"a": 7.107, "c": 3.557}, "sites": [["Ti", "3f", 0.384, 0, 0], ["Ti", "3g", 0.7717, 0, 0.5], ["Be", "1a", 0, 0, 0], ["Sb", "2d", "1/3", "2/3", 0.5]]}}, "notes_on_the_results": {"notes": ["The relaxed crystal is itself among the listed phases, one from OQMD.", "No lower state came from starting with parallel or opposed spins."]}, "run_times": {"relaxation_and_ground_state": ["The learned potential PET-MAD, first guess at the structure, which DFT may not use (9 atoms): 11 s on 4 vCPUs (AMD EPYC).", "r²SCAN single point, 9 runs: from 11 s (9 atoms, 250 k-points, light settings) to 92 s (18 atoms, 5×5×5 k-mesh, spin-polarised, light settings) on 4 vCPUs (Intel Xeon), summing to 4.5 min.", "r²SCAN single point, 3 runs (18 atoms, 180 k-points, spin-polarised, light settings): 31 to 36 s each on 16 vCPUs, summing to 1.7 min.", "r²SCAN relaxation (9 atoms, 297 k-points, 6 steps): 26 s on 4 vCPUs (Intel Xeon).", "r²SCAN single point with band energies (9 atoms, 396 k-points, bands at 148 k-points): 6 s on 16 vCPUs (AMD EPYC).", "r²SCAN single point with density of states (9 atoms, 128 k-points, 1,024-point k-mesh for the density of states): 24 s on 4 vCPUs (Intel Xeon).", "r²SCAN+SOC single point with density of states (9 atoms, 128 k-points, 1,024-point k-mesh for the density of states): 19 s on 16 vCPUs (Intel Xeon).", "Together these used 56 vCPU-minutes."]}}